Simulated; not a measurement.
{"case": "Cl as an interstitial at the interface of TiSi(101) on Si(001)", "method": "The results below are calculated by density functional theory, and not measured. Each follows the name of its functional. The learned potential PET-MAD relaxed 263 starting structures. From its lowest, the roomiest holes and displacements of the best, r²SCAN in our DFT code (PAW, 500 eV, Gaussian smearing of 0.1 eV) relaxed 34 to 0.02 eV/Å on a shifted 3×3 k-mesh, and gave the listed sites' values on 6×6. The slab has a dipole correction. Its two ends are held, at the distance that PET-MAD's relaxation or else the clean cell gave, unless r²SCAN's stress across it was over 0.3 GPa and so reset that. HSE06, also in our DFT code, ran on the whole cell at r²SCAN's structures. Its value is its difference from r²SCAN on 4×4, added to r²SCAN's. Taking that on 3×3 instead moves the energies and shifts that are given by up to 0.03 eV. For 5 of HSE06's sites our DFT code warned that a state with a gap or unpaired electrons might lie lower, which wasn't pursued. Band edges are the bulk crystal's in the same functional, placed in the cell by the potential at its atoms. For the lower density, only each region's lowest site, and any undistorted rival of a distorted one, were relaxed again by r²SCAN in a wider cell, with spin where they had it and values on 3×3. The meshes leave a change of under about 0.03 eV between the densities unresolved. A site has spin only where a moment is given. Nothing has spin–orbit coupling.", "check_against_measurements": "This method failed its check against measurements: r²SCAN missed 14 segregation and partition energies at silicides and germanides by 0.46 eV (root mean square), against 0.28 eV for guessing zero, though nearly all of those rest on one study each and about half weren't at equilibrium. Its shifts at the lowest site missed 22 measured changes in the effective barrier, mostly at unknown densities of dopant, by 0.26 eV, against 0.29 eV for guessing no change, and had the right sign for only 11 of the 15 that were 0.1 eV or more. No measurement tested the segregation energy from the semiconductor's interior, which site is lowest, the barriers themselves, or any value in HSE06 or at the lower density.", "numerical_checks": "In 24 cases at contacts, r²SCAN single points in VASP came within 0.08 eV of our DFT code's for one segregation energy each and any shift, and a finer k-mesh moved those by up to 0.04 eV. A longer search found no lower site for that energy but for a form of Se in Si that only a dense sheet can take. A slab thinner by a fifth moved four dopants' energies at one contact by up to 0.07 eV from the semiconductor's interior and 0.13 eV from the metal's.", "limits": "This is one ordered interface at 0 K, with one dopant atom in each cell. It has no steps, dislocations, vacancies, clusters or second phases, which can dominate a real sample, and nothing tests whether so much of the dopant would dissolve.", "interface": "Calculated figures here are r²SCAN's, unless another method is named. TiSi (FeB type, space group Pnma, with a = 6.51, b = 3.63 and c = 4.99 Å before straining) is laid with its (101) face on Si(001), and its [0 1 0] direction along the semiconductor's [1 −1 0]. The semiconductor has r²SCAN's own lattice, and the contact is strained to fit it, by +6.0% along that direction and −6.1% across it. This orientation was picked because it fits a small cell, and needn't be the one in which a real film grows. The Si ends in a plane of 4 Si, with 2 bonds between those atoms. The next plane has 4 Si and 2 Ti, and the one over it 4 Si and 2 Ti. The bonds from the semiconductor to the contact, up to 1.2 times the sum of the covalent radii, are 8 Si–Ti of 2.70 to 2.83 Å and 2 Si–Si of 2.55 Å. The slab has 30 Å of the semiconductor under 13 Å of the contact. The contact's far face is held on the strained crystal's sites, and is bare. Hydrogen closes every bond of the semiconductor's far face. The learned potential PET-MAD searched over where each crystal ends and how the two lie, with single atoms of Ti and Si added or removed, and r²SCAN relaxed 10 of its lowest structures. The lowest of those was taken. Short anneals with that potential then found no lower arrangement of the same atoms. The search may have missed a lower structure, and kept only abrupt ones, so any mixing or further reaction of the two crystals is left out. The structure wasn't compared with a measured one.", "definitions": "The segregation energy is that of the cell with Cl on the lowest site found at the interface, less that with it on the lowest found in one side's interior, both as an interstitial. It is negative where the dopant prefers the interface, which reaches from about 2.7 Å under the boundary to 4.0 Å over it. The boundary is the height at which Si, below, meets TiSi. The energies in sites count from that lowest site at the interface. Every cell is neutral and has one dopant, so in an interior too the dopants form a sheet. Its carriers can pass to the other side, 1 to 2 nm away, so that reference isn't a bulk crystal's at a set Fermi level. The shift is the doped cell's barrier for electrons less the clean cell's, from the electrostatic potential at the deep atoms of each side, so that it includes any band bending in the first 1 to 2 nm. The barrier for holes changes by as much the other way. A barrier lies between the Fermi level and a band edge of bulk Si, and is negative where the Fermi level is in that band. Cl was also tried in place of Si or Ti, with DFT only where the potential put that near the lowest. Sites that replace different atoms are compared at the chemical potentials that the crystals Si and TiSi set.", "warnings": ["Some of these results are doubtful; see the notes after them."], "dopant_density_in_1e14_per_cm2": 1.69, "segregation_energy_eV": {"from the interior of Si": {"r2SCAN": null, "HSE06": null}, "from the interior of TiSi": {"r2SCAN": -2.34, "HSE06": -2.39}}, "electron_barrier_shift_eV": {"r2SCAN": null, "HSE06": null}, "lowest_site_at_the_interface": {"relaxed_in": "r2SCAN", "place": "the interface", "sort": "as an interstitial", "height_over_the_boundary_A": -1.7, "neighbours": "1 Si at 2.13 Å", "an_atom_beside_it_bonds_to_one_beside_its_copy_in_the_next_cell": true, "largest_move_of_another_atom_A": 0.9}, "partition_energy_eV": {"inside TiSi less inside Si": {"r2SCAN": 0.99, "HSE06": 1.15}}, "barriers_eV": {"r2SCAN": {"clean": {"for electrons": 0.44, "for holes": 0.34}}, "HSE06": {"clean": {"for electrons": 0.6, "for holes": 0.56}}}, "at_a_lower_density_in_r2SCAN": {"dopant_density_in_1e14_per_cm2": 0.84, "segregation_energy_eV": {"from the interior of Si": -0.98, "from the interior of TiSi": -2.13}, "electron_barrier_shift_eV": -0.12, "neighbours_at_the_interface": "2 Si at 2.13 to 2.26 Å"}, "over_all_sorts_of_site_in_r2SCAN": {"lowest_sort": {"at the interface": "in place of Si", "inside Si": "as an interstitial", "inside TiSi": "in place of Si"}, "segregation_energy_eV": {"from the interior of Si": -2.63, "from the interior of TiSi": -1.51}, "electron_barrier_shift_eV": 0.05}, "sites": [{"relaxed_in": "r2SCAN", "place": "the interior of Si", "sort": "as an interstitial", "height_over_the_boundary_A": -17.0, "neighbours": "2 Si at 2.17 to 2.18 Å", "largest_move_of_another_atom_A": 0.8, "counts_as_the_interface": false, "energy_eV": {"r2SCAN": 1.36}, "raises_the_upper_ends_levels_against_the_lowers_by_eV": {"r2SCAN": 0.48}}, {"relaxed_in": "r2SCAN", "place": "the interior of Si", "sort": "as an interstitial", "height_over_the_boundary_A": -15.7, "neighbours": "2 Si at 2.17 to 2.18 Å", "largest_move_of_another_atom_A": 0.8, "counts_as_the_interface": false, "energy_eV": {"r2SCAN": 1.35, "HSE06": 1.25}, "raises_the_upper_ends_levels_against_the_lowers_by_eV": {"r2SCAN": 0.47}}, {"relaxed_in": "r2SCAN", "place": "the interface", "sort": "as an interstitial", "height_over_the_boundary_A": -1.8, "neighbours": "2 Si at 2.19 to 2.58 Å", "an_atom_beside_it_bonds_to_one_beside_its_copy_in_the_next_cell": true, "largest_move_of_another_atom_A": 1.1, "counts_as_the_interface": true, "energy_eV": {"r2SCAN": 0.09, "HSE06": 0.03}, "electron_barrier_shift_eV": {"r2SCAN": null, "HSE06": null}}, {"relaxed_in": "r2SCAN", "place": "the interface", "sort": "as an interstitial", "height_over_the_boundary_A": -1.7, "neighbours": "1 Si at 2.21 Å and 1 Ti at 2.54 Å", "largest_move_of_another_atom_A": 0.9, "counts_as_the_interface": true, "energy_eV": {"r2SCAN": 0.18}, "electron_barrier_shift_eV": {"r2SCAN": -0.05}}, {"relaxed_in": "r2SCAN", "place": "the interface", "sort": "as an interstitial", "height_over_the_boundary_A": -1.7, "neighbours": "1 Si at 2.13 Å", "an_atom_beside_it_bonds_to_one_beside_its_copy_in_the_next_cell": true, "largest_move_of_another_atom_A": 0.9, "counts_as_the_interface": true, "energy_eV": {"r2SCAN": 0.0, "HSE06": 0.0}, "electron_barrier_shift_eV": {"r2SCAN": null, "HSE06": null}}, {"relaxed_in": "r2SCAN", "place": "the interface", "sort": "as an interstitial", "height_over_the_boundary_A": -0.7, "neighbours": "1 Si at 2.16 Å and 1 Ti at 2.38 Å", "counts_as_the_interface": true, "energy_eV": {"r2SCAN": 0.37}, "electron_barrier_shift_eV": {"r2SCAN": 0.01}}, {"relaxed_in": "r2SCAN", "place": "the first atomic layer of TiSi", "sort": "in place of Si", "height_over_the_boundary_A": -0.4, "neighbours": "2 Ti at 2.56 Å", "replaces_atom": 106, "moved_off_that_site_A": 1.0, "counts_as_the_interface": true, "energy_eV": {"r2SCAN": -1.27, "HSE06": -1.24}, "electron_barrier_shift_eV": {"r2SCAN": 0.05, "HSE06": 0.06}}, {"relaxed_in": "r2SCAN", "place": "the interior of TiSi", "sort": "as an interstitial", "height_over_the_boundary_A": 6.8, "neighbours": "1 Si at 2.29 Å and 4 Ti at 2.32 to 2.41 Å", "largest_move_of_another_atom_A": 1.1, "counts_as_the_interface": false, "energy_eV": {"r2SCAN": 2.34, "HSE06": 2.39}}, {"relaxed_in": "r2SCAN", "place": "the interior of TiSi", "sort": "in place of Si", "height_over_the_boundary_A": 8.0, "neighbours": "5 Ti at 2.23 to 2.49 Å", "replaces_atom": 132, "moved_off_that_site_A": 0.7, "counts_as_the_interface": false, "energy_eV": {"r2SCAN": 0.24}}], "change_in_an_electrons_potential_energy": {"about": "In r²SCAN, with the dopant on that lowest site: the median over the other atoms in slices of 4 Å, against the deep atoms of Si.", "height_over_the_boundary_A": [-30, -27, -22, -18, -14, -10, -6, -2, 2, 6, 10, 13], "eV": [0.0, 0.0, 0.0, 0.0, 0.0, -0.01, -0.04, -0.08, -0.08, -0.03, -0.02, -0.01]}, "why_null": ["For r²SCAN's segregation energy from Si, HSE06's segregation energy from Si, r²SCAN's shift, HSE06's shift and a shift in sites: a site's form may exist only in a dense sheet, and no wider cell bore it out."], "structures": {"about": "Cartesian positions in Å, both relaxed in r²SCAN. The doped one has the lowest site at the interface, and began from PET-MAD's relaxed structure. Atoms count from 1.", "cell": [[7.6993, 0.0, 0.0], [0.0, 7.6993, 0.0], [0.0, 0.0, 58.937]], "boundary_z": 38.38, "held_atoms": [1, 2, 9, 10, 17, 18, 25, 26, 33, 34, 35, 36, 37, 38, 39, 40, 143, 144, 146, 147, 148, 149, 154, 155, 157, 158, 159, 160], "clean": ["Si 3.558 3.859 7.873", "Si 3.905 5.785 9.158", "Si 5.826 1.935 10.518", "Si 5.789 3.859 11.877", "Si 0.015 0.010 13.238", "Si 0.017 1.935 14.599", "Si 1.942 5.784 15.960", "Si 1.942 0.009 17.321", "Si 3.558 0.010 7.871", "Si 3.905 1.934 9.159", "Si 5.826 5.784 10.518", "Si 5.789 0.010 11.878", "Si 0.015 3.859 13.238", "Si 0.017 5.784 14.599", "Si 1.942 1.934 15.960", "Si 1.942 3.859 17.322", "Si 7.407 3.860 7.876", "Si 0.057 5.785 9.161", "Si 1.977 1.935 10.519", "Si 1.940 3.860 11.879", "Si 3.865 0.010 13.239", "Si 3.867 1.935 14.600", "Si 5.792 5.784 15.960", "Si 5.792 0.009 17.321", "Si 7.407 0.011 7.877", "Si 0.057 1.935 9.160", "Si 1.977 5.784 10.519", "Si 1.940 0.010 11.879", "Si 3.865 3.859 13.239", "Si 3.867 5.784 14.600", "Si 5.792 1.934 15.960", "Si 5.792 3.859 17.322", "H 2.086 3.859 7.664", "H 4.129 3.859 6.501", "H 2.086 0.010 7.659", "H 4.132 0.010 6.502", "H 0.270 3.860 6.501", "H 5.933 3.861 7.679", "H 5.932 0.012 7.684", "H 0.266 0.010 6.500", "Si 3.867 3.859 18.683", "Si 3.867 5.784 20.044", "Si 5.792 1.933 21.404", "Si 5.792 3.858 22.764", "Si 0.018 0.009 24.129", "Si 0.018 1.936 25.489", "Si 1.943 5.779 26.847", "Si 1.943 0.006 28.202", "Si 3.868 3.860 29.581", "Si 3.867 0.009 18.682", "Si 3.867 1.933 20.043", "Si 5.792 5.784 21.405", "Si 5.792 0.009 22.767", "Si 0.018 3.857 24.124", "Si 0.018 5.780 25.487", "Si 1.943 1.936 26.850", "Si 1.943 3.859 28.217", "Si 3.868 0.005 29.560", "Si 0.018 3.859 18.683", "Si 0.018 5.784 20.044", "Si 1.942 1.933 21.404", "Si 1.942 3.858 22.764", "Si 3.867 0.009 24.129", "Si 3.867 1.936 25.489", "Si 5.792 5.779 26.847", "Si 5.792 0.006 28.202", "Si 0.018 3.860 29.581", "Si 0.018 0.009 18.682", "Si 0.018 1.933 20.043", "Si 1.942 5.784 21.405", "Si 1.942 0.009 22.767", "Si 3.867 3.857 24.124", "Si 3.867 5.780 25.487", "Si 5.792 1.936 26.850", "Si 5.792 3.859 28.217", "Si 0.018 0.005 29.560", "Si 3.868 5.793 30.936", "Si 5.792 1.918 32.286", "Si 5.792 3.852 33.621", "Si 0.018 0.026 35.060", "Si 0.018 1.956 36.416", "Si 1.943 4.908 37.554", "Si 3.868 1.921 30.927", "Si 5.792 5.797 32.298", "Si 5.792 0.013 33.684", "Si 0.018 3.820 34.972", "Si 0.018 5.747 36.340", "Si 1.943 2.476 37.736", "Si 0.018 5.793 30.936", "Si 1.943 1.918 32.286", "Si 1.943 3.851 33.621", "Si 3.868 0.026 35.060", "Si 3.868 1.956 36.416", "Si 5.793 4.908 37.555", "Si 0.018 1.921 30.927", "Si 1.943 5.797 32.299", "Si 1.943 0.013 33.684", "Si 3.868 3.820 34.972", "Si 3.868 5.747 36.341", "Si 5.792 2.475 37.736", "Ti 0.018 6.099 39.031", "Ti 1.943 6.933 41.613", "Ti 1.943 2.291 40.561", "Si 0.018 0.567 40.462", "Si 1.943 4.845 40.227", "Si 1.943 0.226 38.945", "Si 0.018 3.559 39.370", "Ti 0.018 1.436 42.909", "Ti 1.943 5.262 44.535", "Ti 0.018 4.492 41.888", "Si 0.018 3.557 44.438", "Si 1.943 0.146 44.112", "Si 1.943 3.149 42.990", "Si 0.018 6.550 43.343", "Ti 3.868 6.099 39.031", "Ti 5.792 6.933 41.613", "Ti 5.793 2.291 40.560", "Si 3.868 0.567 40.462", "Si 5.793 4.845 40.227", "Si 5.792 0.225 38.945", "Si 3.868 3.559 39.371", "Ti 3.868 1.436 42.909", "Ti 5.793 5.262 44.535", "Ti 3.867 4.492 41.888", "Si 3.868 3.557 44.438", "Si 5.793 0.146 44.111", "Si 5.793 3.149 42.990", "Si 3.868 6.550 43.343", "Ti 1.943 2.208 45.552", "Ti 0.018 4.408 46.861", "Ti 0.018 7.451 45.845", "Si 1.943 6.110 46.969", "Si 0.018 1.820 47.286", "Ti 5.792 2.208 45.552", "Ti 3.868 4.408 46.861", "Ti 3.868 7.451 45.845", "Si 5.793 6.110 46.969", "Si 3.868 1.820 47.286", "Ti 1.943 5.149 49.510", "Ti 1.943 0.538 48.501", "Si 0.018 6.525 48.433", "Si 1.943 3.115 48.041", "Ti 0.018 7.388 50.852", "Ti 1.943 3.520 52.437", "Ti 0.018 2.761 49.760", "Si 0.018 1.816 52.369", "Si 1.943 6.098 52.033", "Si 1.943 1.393 50.919", "Si 0.018 4.810 51.255", "Ti 5.793 5.149 49.510", "Ti 5.793 0.538 48.501", "Si 3.868 6.525 48.433", "Si 5.793 3.115 48.040", "Ti 3.868 7.388 50.852", "Ti 5.793 3.520 52.437", "Ti 3.868 2.761 49.760", "Si 3.868 1.816 52.369", "Si 5.793 6.098 52.033", "Si 5.793 1.393 50.919", "Si 3.868 4.810 51.255"], "doped": ["Si 3.558 3.859 7.472", "Si 3.905 5.785 8.758", "Si 5.826 1.933 10.121", "Si 5.789 3.858 11.484", "Si 0.015 0.008 12.848", "Si 0.017 1.932 14.212", "Si 1.943 5.781 15.576", "Si 1.943 0.007 16.939", "Si 3.558 0.010 7.471", "Si 3.905 1.934 8.758", "Si 5.826 5.784 10.121", "Si 5.790 0.008 11.484", "Si 0.015 3.858 12.848", "Si 0.018 5.782 14.212", "Si 1.943 1.931 15.575", "Si 1.943 3.855 16.940", "Si 7.407 3.860 7.475", "Si 0.057 5.785 8.760", "Si 1.977 1.934 10.122", "Si 1.941 3.858 11.485", "Si 3.865 0.008 12.848", "Si 3.868 1.932 14.212", "Si 5.792 5.781 15.577", "Si 5.792 0.007 16.941", "Si 7.407 0.011 7.476", "Si 0.057 1.935 8.760", "Si 1.977 5.784 10.122", "Si 1.940 0.009 11.485", "Si 3.865 3.858 12.848", "Si 3.868 5.782 14.213", "Si 5.792 1.932 15.577", "Si 5.792 3.856 16.942", "H 2.086 3.859 7.263", "H 4.129 3.859 6.101", "H 2.086 0.010 7.258", "H 4.132 0.010 6.101", "H 0.270 3.860 6.100", "H 5.933 3.861 7.278", "H 5.932 0.012 7.284", "H 0.266 0.010 6.099", "Si 3.867 3.854 18.305", "Si 3.866 5.780 19.668", "Si 5.793 1.929 21.034", "Si 5.793 3.857 22.393", "Si 0.014 0.000 23.763", "Si 0.010 1.929 25.120", "Si 1.943 5.775 26.494", "Si 1.943 0.018 27.835", "Si 3.848 3.836 29.224", "Si 3.867 0.006 18.304", "Si 3.867 1.930 19.671", "Si 5.793 5.779 21.028", "Si 5.793 0.000 22.395", "Si 0.014 3.856 23.761", "Si 0.015 5.776 25.133", "Si 1.943 1.927 26.463", "Si 1.943 3.834 27.839", "Si 3.851 0.015 29.214", "Si 0.019 3.854 18.305", "Si 0.020 5.780 19.668", "Si 1.943 1.928 21.038", "Si 1.943 3.855 22.401", "Si 3.872 0.000 23.763", "Si 3.877 1.929 25.120", "Si 5.793 5.774 26.507", "Si 5.793 0.005 27.868", "Si 0.039 3.836 29.224", "Si 0.019 0.006 18.305", "Si 0.019 1.930 19.671", "Si 1.943 5.779 21.035", "Si 1.943 0.003 22.403", "Si 3.872 3.856 23.761", "Si 3.871 5.776 25.133", "Si 5.793 1.929 26.499", "Si 5.793 3.848 27.877", "Si 0.036 0.015 29.214", "Si 3.822 5.780 30.553", "Si 5.793 1.919 31.977", "Si 5.793 3.933 33.237", "Si -0.071 -0.045 34.697", "Si -0.739 1.954 35.757", "Si 1.943 5.143 37.340", "Si 3.862 1.920 30.613", "Si 5.793 5.768 31.807", "Si 5.793 -0.098 33.235", "Si -0.030 3.891 34.654", "Si -0.036 5.762 36.132", "Si 1.943 2.917 38.074", "Si 0.064 5.780 30.553", "Si 1.943 1.909 32.001", "Si 1.943 3.844 33.359", "Si 3.958 -0.046 34.697", "Si 4.625 1.954 35.756", "Si 5.793 4.963 37.454", "Si 0.025 1.920 30.613", "Si 1.943 5.783 31.999", "Si 1.944 -0.001 33.411", "Si 3.916 3.891 34.654", "Si 3.923 5.762 36.131", "Si 5.793 2.525 37.796", "Ti -0.003 6.157 38.962", "Ti 1.943 6.959 41.612", "Ti 1.943 2.330 40.549", "Si 0.002 0.600 40.451", "Si 1.943 4.903 40.171", "Si 1.943 0.241 39.037", "Si -0.037 3.592 39.314", "Ti 0.005 1.444 42.916", "Ti 1.943 5.278 44.514", "Ti 0.036 4.495 41.854", "Si 0.018 3.575 44.433", "Si 1.943 0.159 44.105", "Si 1.943 3.152 42.988", "Si 0.016 6.558 43.328", "Ti 3.889 6.157 38.962", "Ti 5.792 6.976 41.602", "Ti 5.793 2.337 40.558", "Si 3.883 0.600 40.451", "Si 5.793 4.907 40.216", "Si 5.792 0.282 38.885", "Si 3.922 3.591 39.315", "Ti 3.881 1.444 42.916", "Ti 5.793 5.278 44.527", "Ti 3.850 4.495 41.854", "Si 3.868 3.575 44.433", "Si 5.793 0.154 44.108", "Si 5.793 3.175 42.984", "Si 3.870 6.558 43.328", "Ti 1.943 2.224 45.539", "Ti 0.017 4.414 46.859", "Ti 0.019 7.455 45.837", "Si 1.943 6.114 46.959", "Si 0.018 1.826 47.279", "Ti 5.793 2.223 45.538", "Ti 3.869 4.414 46.859", "Ti 3.867 7.455 45.837", "Si 5.793 6.116 46.962", "Si 3.868 1.826 47.279", "Ti 1.943 5.153 49.507", "Ti 1.943 0.544 48.494", "Si 0.019 6.530 48.431", "Si 1.943 3.120 48.034", "Ti 0.018 7.388 50.852", "Ti 1.943 3.520 52.437", "Ti 0.019 2.760 49.757", "Si 0.018 1.816 52.369", "Si 1.943 6.098 52.034", "Si 1.943 1.393 50.920", "Si 0.018 4.810 51.255", "Ti 5.793 5.152 49.506", "Ti 5.793 0.543 48.495", "Si 3.867 6.530 48.431", "Si 5.793 3.118 48.035", "Ti 3.868 7.388 50.852", "Ti 5.793 3.520 52.437", "Ti 3.867 2.760 49.757", "Si 3.868 1.816 52.369", "Si 5.793 6.098 52.034", "Si 5.793 1.393 50.920", "Si 3.868 4.810 51.255", "Cl 1.944 1.512 36.478"]}, "notes_on_the_results": {"warnings": ["At the interface r²SCAN puts Cl 1.27 eV lower in place of Si, so the main values aren't those of its lowest site.", "On one or more of the main sites, an atom beside Cl bonds to one beside its copy in the next cell. A lone dopant may not be able to take that form, so any values at the lower density are the better guide.", "A form of the main sites' sort that r²SCAN puts up to 0.4 eV lower was set aside, in which an atom beside Cl bonds to one beside its copy in the next cell. Where such forms were tried in a wider cell of bulk-like Si, they didn't survive.", "Inside TiSi, r²SCAN puts Cl 2.11 eV lower in place of Si, so the main value from there isn't counted from its lowest site.", "In r²SCAN the segregation energy from TiSi changes by +0.21 eV at the lower density, so the main value isn't a lone dopant's."]}, "run_times": ["r²SCAN relaxation in our DFT code, 59 runs (160 to 321 atoms): 152 to 2,647 s each on 16 vCPUs (AMD EPYC).", "search of the dopant's sites with the learned potential PET-MAD (160 atoms): 735 s on 16 vCPUs (AMD EPYC).", "r²SCAN single point in our DFT code, 29 runs (2 to 321 atoms): 3 to 801 s each on 16 vCPUs (AMD EPYC, Intel Xeon).", "HSE06 single point in our DFT code, 12 runs (160 to 161 atoms): 268 to 520 s each on 32 vCPUs (AMD EPYC).", "HSE06 single point in our DFT code (2 atoms): 7 s on 16 vCPUs (AMD EPYC).", "r²SCAN band edges of a bulk crystal in our DFT code, 2 runs (2 atoms): 5 s each on 16 vCPUs (AMD EPYC).", "HSE06 band edges of a bulk crystal in our DFT code (2 atoms): 7 s on 16 vCPUs (AMD EPYC)."]}